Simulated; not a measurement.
{"formula": "Sr7O(BO3)4", "space_group": "C2/c", "property": "band gap", "method": {"name": "HSE06, without phonons or spin–orbit coupling, but for the values that name the coupling", "program": "dft", "known_error": "In our tests on crystals other than halides to which it gave 4 to 6 eV, HSE06 missed 14 measured band gaps by 0.4 eV on average, nearly always too narrow, and 28 edges of absorption by as much, either way."}, "notes": ["Coordinates of k are in the reciprocal axes of the conventional cell."], "values": {"band_gap_eV": 5.77, "gap_type": "direct", "valence_top_at": "zone-boundary point k = (0, 1, 0)", "conduction_bottom_at": "zone-boundary point k = (0, 1, 0)", "least_direct_gap_eV": 5.77, "band_gap_with_spin_orbit_eV": 5.77}, "structure": {"cell": {"a": 8.335, "b": 19.047, "c": 8.303, "beta": 90.15}, "sites": [["Sr", "4e", 0, 0.0028, 0.25], ["Sr", "4e", 0, 0.1732, 0.25], ["Sr", "4e", 0, 0.4823, 0.25], ["Sr", "8f", 0.1044, 0.3258, 0.97], ["Sr", "8f", 0.2225, 0.1784, 0.6453], ["B", "8f", 0.0987, 0.1186, 0.9346], ["B", "8f", 0.1826, 0.3884, 0.6484], ["O", "4e", 0, 0.2986, 0.25], ["O", "8f", 0.0324, 0.0859, 0.5037], ["O", "8f", 0.0986, 0.4201, 0.526], ["O", "8f", 0.1034, 0.1929, 0.9457], ["O", "8f", 0.1933, 0.3133, 0.6465], ["O", "8f", 0.2189, 0.0863, 0.8498], ["O", "8f", 0.2413, 0.4214, 0.781]], "relaxed_in": "r²SCAN", "starting_structure": "a calculated one from the Open Quantum Materials Database"}, "ground_state": {"method": "r²SCAN", "program": "dft", "energy_above_hull_meV_per_atom": 49, "band_gap_eV": 4.69, "magnetic_order": "none"}, "notes_on_the_results": {"notes": ["Spin–orbit coupling doesn't change the gap in r²SCAN on this structure, and so is taken not to change HSE06's."]}, "run_times": {"this_property": ["HSE06 single point with band energies (48 atoms, 12 k-points, bands at 3 k-points): 35 s on 32 vCPUs (AMD EPYC).", "r²SCAN+SOC single point with band energies (48 atoms, 16 k-points, with a search for the band edges over many further k-points): 82 s on 16 vCPUs (AMD EPYC).", "Together these used 41 vCPU-minutes.", "Of these, the runs added for a study of the band edges with spin–orbit coupling (methods run: r²SCAN+SOC) used 22 vCPU-minutes.", "A calculation may also rest on runs that weren't added for it."]}}